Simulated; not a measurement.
{"formula": "HfPd6In5", "space_group": "Cmmm", "property": "plasma frequency and Fermi velocity", "method": {"name": "r²SCAN", "program": "The DFT code and BoltzTraP2 26.3.1", "known_error": "In our tests on 28 metals, its plasma frequencies missed the measured ones by 13% in the median and were mostly too high, most of all in the magnets Fe and FeSn, at 1.7 and 2.6 times the measured."}, "notes": ["BoltzTraP2 interpolated the bands from 2948 irreducible k-points. The sums over the Fermi surface are at 300 K, without spin–orbit coupling. The plasma frequency is Drude's, unscreened. All electrons are taken to have one mean free path λ, which isn't calculated. Correlations that make electrons heavier are left out."], "structure": {"cell": {"a": 4.633, "b": 13.815, "c": 6.577}, "sites": [["Hf", "2a", 0, 0, 0], ["Pd", "4l", 0, 0.5, 0.2384], ["Pd", "8n", 0, 0.1641, 0.2479], ["In", "2d", 0, 0, 0.5], ["In", "4i", 0, 0.3324, 0], ["In", "4j", 0, 0.3357, 0.5]], "relaxed_in": "r²SCAN", "starting_structure": "a calculated one from the Alexandria database"}, "values": {"plasma_frequency_eV": 4.36, "rms_fermi_velocity_1e5_m_per_s": 6.23, "resistivity_times_mean_free_path_1e-16_ohm_m2": 17.7, "lowest_plasma_frequency_eV": 3.37, "highest_plasma_frequency_eV": 5.26, "resistivity_times_mean_free_path_along_best_axis_1e-16_ohm_m2": 12.9, "resistivity_times_mean_free_path_along_worst_axis_1e-16_ohm_m2": 24.0}, "ground_state": {"method": "r²SCAN", "program": "dft", "energy_above_hull_meV_per_atom": 37, "magnetic_order": "none"}, "notes_on_the_results": {"notes": ["The plasma frequency is 5.26 eV along a, 4.25 along c and 3.37 along b, with a root mean square of 4.36. On their own k-mesh, these sums have 0.33 states per eV and atom at the Fermi level.", "The resistivity times λ is 12.9 × 10⁻¹⁶ Ω m² along a, 19.8 along c and 24.0 along b, with a harmonic mean of 17.7."]}, "run_times": {"this_property": ["r²SCAN single point with band energies, 12 runs (12 atoms, 192 k-points): from 10 s (bands at 72 k-points) to 39 s (bands at 983 k-points) on 16 vCPUs, summing to 4.7 min.", "BoltzTraP2, band interpolation and Boltzmann transport, 5 runs (12 atoms, 6 bands): from 6 s (72 irreducible k-points) to 54 s (2,948 irreducible k-points) on 4 vCPUs (AMD EPYC), summing to 91 s.", "Together these used 81 vCPU-minutes."]}}